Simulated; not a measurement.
{"material": "amorphous Si₁O₀.₈N₀.₈ on 3C-SiC", "family": "amorphous insulators on silicon, germanium and other cubic channels", "design": {"channel": "3C-SiC", "host": "Si", "guest": null, "share": 0.2, "nitrogen": 0.5}, "what": "one periodic stack of amorphous Si₁O₀.₈N₀.₈ and 3C-SiC(001), with two interfaces", "formula": "C60N40O40Si110", "method": "A stack is periodic, with two abrupt interfaces on 3C-SiC(001), and has no native oxide, interlayer, hydrogen or fixed charge. Both of the channel's faces end in Si. The insulator has just enough extra anions to take the electrons of the faces' cut bonds. The insulator was melted and quenched between the faces by the learned potential PET-MAD, with every mass set to 25 u, under restraints that keep the channel whole, its back bonds free of anions, the anions apart and the film unpolarised. Then r²SCAN relaxed it for up to about eight steps at one k-point, with the channel's inner planes held, and lined up the two sides by the potentials at their atoms. The insulator's edges are medians over 5 cells of the glass alone, which PET-MAD quenched and r²SCAN relaxed. They are from PBE0 with 1/ε∞ of exact exchange, in one snapshot of PET-MAD's zero-point and 300 K vibrations. The channel's edges are HSE06's at r²SCAN's lattice, with the valence edge raised as spin–orbit coupling raises r²SCAN's. The code is our DFT code, but for the channel's lattice and spin–orbit shift and the glass's ε∞, which are VASP's.", "check_against_measurements": {"summary": "This method failed its check, against internal photoemission from one group on 12 channels and photoemission from seven groups on silicon. Between channels, a change in the insulator's conduction edge over the channel's valence edge was 0.68 eV off (root mean square), where 0.5 was allowed and predicting no change gives 0.70. A change of insulator was 0.69 eV off for electrons, against 0.64, and 0.87 for holes, against 0.92. Without silica, both were about twice as far off as predicting no change. Against internal photoemission, the conduction edges of insulators other than silica lay 0.5 eV too low on silicon, on average, and 0.5 eV too high on germanium. Barriers for holes were 0.7 eV too high on average, and Al₂O₃'s and HfO₂'s on silicon 0.9 to 2.3 eV too high. Nine of the alloy channels weren't compared, SiGe among them. The channel's gap, which the barrier for electrons subtracts, is unchecked, as are the density, the permittivity and the bonds.", "properties": {}}, "caveats": ["The potential feels no long-range field, and it sets where the ions near the interface end up, and so the interface's dipole. Melting eight pairs again in r²SCAN moved their mean barriers by up to 0.7 eV, and the standard errors leave that out.", "A stack has a gap if r²SCAN gives it over 0.3 eV at its one k-point. The others are averaged in, and the mean is unsound if they are the majority.", "By our own rule, a cell is partly crystallised if its cations' strongest Bragg peak is over half a perfect crystal's. Glassy ones have 0.15 to 0.4 of it, and some lie between.", "The hybrid's gaps of these glasses can miss those of real films by about 2 eV either way. Silica's is 9.9 eV against a measured 8.9 (Afanas'ev and Stesmans, 2000)."], "against_photoemission": "This very pair wasn't compared. In the check's SiO₂ on 3C-SiC, the insulator's conduction edge over the channel's valence edge is within 0.1 eV of one group's measured value, and the barrier for holes is 1.09 eV above what follows from that group's gap of the insulator. Nitrogen moves the valence edge, and this design may miss by another amount.", "this_stack": {"electron_barrier_ev": 3.176, "hole_barrier_ev": 1.031, "r2scan_gap_at_one_k_point_ev": 1.383}, "mean_of_all_stacks": {"electron_barrier_ev": 3.466, "hole_barrier_ev": 0.74, "percent_with_a_gap": 80.0}, "partly_crystallised": false, "strongest_bragg_peak_of_the_cations": 0.225, "mean_atom_of_the_channel_faces": {"bonds_to_insulator_anions": 2.0, "bonds_to_insulator_cations": 0.05, "bonds_along_the_face": 0.0, "share_with_under_four_bonds": 0.0}, "largest_force_left_ev_angstrom": 0.069, "quench_ps": 13.8, "structure_from_learned_potential": {"lattice_angstrom": [[8.708, 4.354, 0.0], [-4.354, 8.708, 0.0], [0.0, 0.0, 30.849]], "sites_fractional": [["Si", 0.0363, 0.0051, 0.4247], ["Si", 0.3104, 0.1076, 0.4177], ["Si", 0.1861, 0.3971, 0.42], ["Si", 0.4658, 0.4929, 0.4199], ["Si", 0.396, 0.8026, 0.4214], ["Si", 0.683, 0.9045, 0.4293], ["Si", 0.5991, 0.2085, 0.4214], ["Si", 0.8958, 0.3046, 0.4246], ["Si", 0.8367, 0.6018, 0.4311], ["Si", 0.1166, 0.7055, 0.4214], ["C", 0.2472, 0.2528, 0.3851], ["C", 0.3534, 0.9518, 0.3857], ["C", 0.4457, 0.6515, 0.3873], ["C", 0.544, 0.3532, 0.3861], ["C", 0.6546, 0.0524, 0.3902], ["C", 0.7556, 0.7524, 0.3964], ["C", 0.8511, 0.4552, 0.3897], ["C", 0.9495, 0.1481, 0.3917], ["C", 0.061, 0.8552, 0.3875], ["C", 0.1501, 0.5519, 0.3863], ["Si", 0.0971, 0.1996, 0.3523], ["Si", 0.2042, 0.9019, 0.351], ["Si", 0.2987, 0.6004, 0.3512], ["Si", 0.3979, 0.3005, 0.3508], ["Si", 0.5043, 0.0007, 0.3523], ["Si", 0.6029, 0.6992, 0.355], ["Si", 0.6997, 0.404, 0.3534], ["Si", 0.8028, 0.0989, 0.3539], ["Si", 0.9032, 0.803, 0.3551], ["Si", 0.999, 0.5017, 0.3523], ["C", 0.15, 0.05, 0.3176], ["C", 0.45, 0.15, 0.3176], ["C", 0.35, 0.45, 0.3176], ["C", 0.65, 0.55, 0.3176], ["C", 0.55, 0.85, 0.3176], ["C", 0.85, 0.95, 0.3176], ["C", 0.75, 0.25, 0.3176], ["C", 0.05, 0.35, 0.3176], ["C", 0.95, 0.65, 0.3176], ["C", 0.25, 0.75, 0.3176], ["Si", 0.0, 0.0, 0.2823], ["Si", 0.3, 0.1, 0.2823], ["Si", 0.2, 0.4, 0.2823], ["Si", 0.5, 0.5, 0.2823], ["Si", 0.4, 0.8, 0.2823], ["Si", 0.7, 0.9, 0.2823], ["Si", 0.6, 0.2, 0.2823], ["Si", 0.9, 0.3, 0.2823], ["Si", 0.8, 0.6, 0.2823], ["Si", 0.1, 0.7, 0.2823], ["C", 0.25, 0.25, 0.247], ["C", 0.35, 0.95, 0.247], ["C", 0.45, 0.65, 0.247], ["C", 0.55, 0.35, 0.247], ["C", 0.65, 0.05, 0.247], ["C", 0.75, 0.75, 0.247], ["C", 0.85, 0.45, 0.247], ["C", 0.95, 0.15, 0.247], ["C", 0.05, 0.85, 0.247], ["C", 0.15, 0.55, 0.247], ["Si", 0.1, 0.2, 0.2117], ["Si", 0.2, 0.9, 0.2117], ["Si", 0.3, 0.6, 0.2117], ["Si", 0.4, 0.3, 0.2117], ["Si", 0.5, 1.0, 0.2117], ["Si", 0.6, 0.7, 0.2117], ["Si", 0.7, 0.4, 0.2117], ["Si", 0.8, 0.1, 0.2117], ["Si", 0.9, 0.8, 0.2117], ["Si", 1.0, 0.5, 0.2117], ["C", 0.15, 0.05, 0.1764], ["C", 0.45, 0.15, 0.1764], ["C", 0.35, 0.45, 0.1764], ["C", 0.65, 0.55, 0.1764], ["C", 0.55, 0.85, 0.1764], ["C", 0.85, 0.95, 0.1764], ["C", 0.75, 0.25, 0.1764], ["C", 0.05, 0.35, 0.1764], ["C", 0.95, 0.65, 0.1764], ["C", 0.25, 0.75, 0.1764], ["Si", 0.0, 0.0, 0.1411], ["Si", 0.3, 0.1, 0.1411], ["Si", 0.2, 0.4, 0.1411], ["Si", 0.5, 0.5, 0.1411], ["Si", 0.4, 0.8, 0.1411], ["Si", 0.7, 0.9, 0.1411], ["Si", 0.6, 0.2, 0.1411], ["Si", 0.9, 0.3, 0.1411], ["Si", 0.8, 0.6, 0.1411], ["Si", 0.1, 0.7, 0.1411], ["C", 0.25, 0.25, 0.1059], ["C", 0.35, 0.95, 0.1059], ["C", 0.45, 0.65, 0.1059], ["C", 0.55, 0.35, 0.1059], ["C", 0.65, 0.05, 0.1059], ["C", 0.75, 0.75, 0.1059], ["C", 0.85, 0.45, 0.1059], ["C", 0.95, 0.15, 0.1059], ["C", 0.05, 0.85, 0.1059], ["C", 0.15, 0.55, 0.1059], ["Si", 0.0997, 0.1986, 0.07], ["Si", 0.1981, 0.9015, 0.0708], ["Si", 0.2987, 0.598, 0.0713], ["Si", 0.3991, 0.2969, 0.0703], ["Si", 0.4995, 0.001, 0.0708], ["Si", 0.6005, 0.7005, 0.0712], ["Si", 0.7002, 0.3997, 0.0709], ["Si", 0.8001, 0.0973, 0.0705], ["Si", 0.8993, 0.7985, 0.0706], ["Si", 0.9989, 0.4985, 0.0702], ["C", 0.1483, 0.049, 0.0333], ["C", 0.4458, 0.1462, 0.0328], ["C", 0.3474, 0.4459, 0.0351], ["C", 0.6483, 0.5514, 0.0357], ["C", 0.5501, 0.8517, 0.0357], ["C", 0.8472, 0.9443, 0.0348], ["C", 0.7497, 0.249, 0.0361], ["C", 0.0483, 0.3476, 0.0342], ["C", 0.9474, 0.6484, 0.0346], ["C", 0.2454, 0.7484, 0.0371], ["Si", 0.9954, 0.9958, 0.9994], ["Si", 0.2942, 0.095, 0.9955], ["Si", 0.1972, 0.3968, 0.9997], ["Si", 0.4959, 0.5018, 0.0026], ["Si", 0.397, 0.7977, 0.0056], ["Si", 0.6968, 0.8979, 0.9985], ["Si", 0.602, 0.1934, 0.0018], ["Si", 0.8991, 0.2958, 0.9992], ["Si", 0.798, 0.5998, 0.9996], ["Si", 0.0969, 0.7006, 0.0003], ["Si", 0.1291, 0.2942, 0.7556], ["Si", 0.3925, 0.5323, 0.6518], ["Si", 0.7922, 0.9014, 0.8599], ["N", 0.2474, 0.2486, 0.9683], ["O", 0.8176, 0.9838, 0.9033], ["Si", 0.4861, 0.7393, 0.5786], ["Si", 0.3588, 0.5973, 0.7962], ["N", 0.179, 0.2543, 0.8098], ["Si", 0.6331, 0.7061, 0.6669], ["N", 0.9613, 0.422, 0.8096], ["N", 0.5829, 0.3947, 0.531], ["O", 0.1115, 0.9157, 0.7804], ["N", 0.275, 0.6562, 0.6719], ["O", 0.4463, 0.2132, 0.7995], ["Si", 0.8558, 0.3249, 0.7735], ["O", 0.2718, 0.2483, 0.7315], ["N", 0.836, 0.446, 0.9718], ["N", 0.5294, 0.8608, 0.4528], ["N", 0.7793, 0.7184, 0.6978], ["O", 0.9826, 0.6619, 0.4485], ["N", 0.3375, 0.9291, 0.9686], ["Si", 0.9644, 0.8507, 0.7848], ["O", 0.5433, 0.1122, 0.5142], ["N", 0.0412, 0.8306, 0.6903], ["O", 0.2517, 0.7138, 0.9091], ["O", 0.7283, 0.9684, 0.4804], ["O", 0.3282, 0.9881, 0.8152], ["O", 0.8031, 0.5329, 0.4798], ["O", 0.7585, 0.1927, 0.7872], ["O", 0.3259, 0.4418, 0.4463], ["O", 0.3588, 0.9242, 0.5129], ["Si", 0.8774, 0.9759, 0.5092], ["Si", 0.2724, 0.9006, 0.774], ["N", 0.0611, 0.6906, 0.6067], ["Si", 0.0594, 0.5484, 0.7815], ["N", 0.7539, 0.4573, 0.7461], ["Si", 0.3641, 0.8309, 0.9233], ["Si", 0.1123, 0.7273, 0.6551], ["O", 0.0769, 0.9702, 0.5884], ["Si", 0.4817, 0.0184, 0.6117], ["O", 0.643, 0.54, 0.9169], ["Si", 0.5228, 0.9481, 0.502], ["N", 0.7327, 0.2796, 0.4541], ["O", 0.1784, 0.0649, 0.4469], ["Si", 0.8794, 0.8763, 0.6994], ["N", 0.657, 0.0078, 0.6013], ["Si", 0.7186, 0.8582, 0.5791], ["N", 0.6662, 0.9341, 0.8221], ["N", 0.463, 0.0798, 0.6636], ["N", 0.8676, 0.8533, 0.5506], ["Si", 0.3501, 0.7681, 0.7094], ["O", 0.9744, 0.2433, 0.7437], ["N", 0.2581, 0.7487, 0.4525], ["Si", 0.5003, 0.2492, 0.6612], ["Si", 0.7542, 0.1078, 0.635], ["Si", 0.7862, 0.1155, 0.9349], ["N", 0.5206, 0.8152, 0.9092], ["Si", 0.717, 0.0299, 0.7754], ["O", 0.5878, 0.035, 0.7427], ["Si", 0.7958, 0.6356, 0.7471], ["O", 0.5651, 0.3564, 0.975], ["N", 0.9516, 0.679, 0.7704], ["N", 0.1507, 0.5524, 0.9714], ["O", 0.4449, 0.6516, 0.9799], ["N", 0.4469, 0.472, 0.766], ["Si", 0.6119, 0.7601, 0.8235], ["Si", 0.4328, 0.4997, 0.5455], ["Si", 0.3186, 0.1519, 0.8305], ["N", 0.3388, 0.3575, 0.547], ["O", 0.3629, 0.4505, 0.925], ["Si", 0.2804, 0.7759, 0.5075], ["O", 0.6749, 0.6897, 0.7805], ["Si", 0.2886, 0.279, 0.5959], ["N", 0.3195, 0.7301, 0.7634], ["O", 0.5263, 0.2976, 0.7164], ["N", 0.5125, 0.8119, 0.6903], ["Si", 0.6457, 0.7077, 0.92], ["O", 0.6642, 0.2463, 0.6485], ["N", 0.5498, 0.5497, 0.6809], ["O", 0.4345, 0.5767, 0.6005], ["O", 0.046, 0.8466, 0.9757], ["O", 0.9355, 0.8723, 0.8365], ["N", 0.6456, 0.7287, 0.61], ["O", 0.5699, 0.5254, 0.4582], ["O", 0.4692, 0.6755, 0.8307], ["Si", 0.4827, 0.2439, 0.541], ["N", 0.8498, 0.9353, 0.7533], ["Si", 0.4823, 0.977, 0.7067], ["O", 0.5915, 0.8427, 0.5412], ["Si", 0.5835, 0.4617, 0.7282], ["O", 0.8851, 0.1623, 0.6112], ["N", 0.1432, 0.4082, 0.893], ["Si", 0.1174, 0.3936, 0.839], ["O", 0.7264, 0.7383, 0.8689], ["O", 0.1195, 0.4594, 0.7406], ["N", 0.4288, 0.1645, 0.5876], ["O", 0.4057, 0.8706, 0.6011], ["N", 0.1309, 0.2389, 0.5964], ["Si", 0.0371, 0.8159, 0.5717], ["Si", 0.6768, 0.4245, 0.4844], ["O", 0.0459, 0.3507, 0.4473], ["Si", 0.7064, 0.3976, 0.9362], ["N", 0.3197, 0.9439, 0.7232], ["Si", 0.018, 0.1268, 0.5812], ["N", 0.9325, 0.1399, 0.9693], ["N", 0.7378, 0.7443, 0.9674], ["O", 0.966, 0.9374, 0.4666], ["N", 0.1985, 0.5473, 0.8172], ["N", 0.3287, 0.17, 0.8833], ["O", 0.4493, 0.1611, 0.443], ["N", 0.7358, 0.2564, 0.9106], ["N", 0.4009, 0.6657, 0.5316], ["N", 0.6582, 0.0531, 0.9712], ["Si", 0.2235, 0.5479, 0.9205], ["O", 0.1304, 0.7825, 0.5283], ["Si", 0.407, 0.3013, 0.7579], ["Si", 0.279, 0.2969, 0.9142], ["O", 0.7991, 0.9983, 0.6728], ["O", 0.939, 0.1141, 0.5311], ["N", 0.3715, 0.3595, 0.6437]]}, "structure_after_r2scan": {"lattice_angstrom": [[8.708, 4.354, 0.0], [-4.354, 8.708, 0.0], [0.0, 0.0, 30.849]], "sites_fractional": [["Si", 0.0366, 0.0043, 0.4245], ["Si", 0.3107, 0.1075, 0.4179], ["Si", 0.1879, 0.3972, 0.4199], ["Si", 0.4684, 0.4922, 0.4203], ["Si", 0.3976, 0.8021, 0.4219], ["Si", 0.6859, 0.9028, 0.4296], ["Si", 0.5999, 0.2075, 0.4216], ["Si", 0.8975, 0.3039, 0.4244], ["Si", 0.8371, 0.6009, 0.4307], ["Si", 0.118, 0.7053, 0.4218], ["C", 0.2482, 0.2526, 0.3851], ["C", 0.354, 0.9513, 0.3859], ["C", 0.4472, 0.6508, 0.3876], ["C", 0.5451, 0.3525, 0.3862], ["C", 0.6556, 0.0513, 0.3905], ["C", 0.7564, 0.7514, 0.3963], ["C", 0.8518, 0.4546, 0.3894], ["C", 0.9504, 0.1472, 0.3915], ["C", 0.0622, 0.8546, 0.3875], ["C", 0.1511, 0.5519, 0.3863], ["Si", 0.0979, 0.1995, 0.3526], ["Si", 0.2048, 0.9019, 0.3513], ["Si", 0.2996, 0.6004, 0.3516], ["Si", 0.3987, 0.3006, 0.3511], ["Si", 0.5046, 0.0004, 0.3528], ["Si", 0.6033, 0.6994, 0.3552], ["Si", 0.7001, 0.4037, 0.3536], ["Si", 0.803, 0.0986, 0.3542], ["Si", 0.9041, 0.8023, 0.3554], ["Si", 0.9997, 0.5019, 0.3526], ["C", 0.15, 0.05, 0.3176], ["C", 0.45, 0.15, 0.3176], ["C", 0.35, 0.45, 0.3176], ["C", 0.65, 0.55, 0.3176], ["C", 0.55, 0.85, 0.3176], ["C", 0.85, 0.95, 0.3176], ["C", 0.75, 0.25, 0.3176], ["C", 0.05, 0.35, 0.3176], ["C", 0.95, 0.65, 0.3176], ["C", 0.25, 0.75, 0.3176], ["Si", 0.0, 0.0, 0.2823], ["Si", 0.3, 0.1, 0.2823], ["Si", 0.2, 0.4, 0.2823], ["Si", 0.5, 0.5, 0.2823], ["Si", 0.4, 0.8, 0.2823], ["Si", 0.7, 0.9, 0.2823], ["Si", 0.6, 0.2, 0.2823], ["Si", 0.9, 0.3, 0.2823], ["Si", 0.8, 0.6, 0.2823], ["Si", 0.1, 0.7, 0.2823], ["C", 0.25, 0.25, 0.247], ["C", 0.35, 0.95, 0.247], ["C", 0.45, 0.65, 0.247], ["C", 0.55, 0.35, 0.247], ["C", 0.65, 0.05, 0.247], ["C", 0.75, 0.75, 0.247], ["C", 0.85, 0.45, 0.247], ["C", 0.95, 0.15, 0.247], ["C", 0.05, 0.85, 0.247], ["C", 0.15, 0.55, 0.247], ["Si", 0.1, 0.2, 0.2117], ["Si", 0.2, 0.9, 0.2117], ["Si", 0.3, 0.6, 0.2117], ["Si", 0.4, 0.3, 0.2117], ["Si", 0.5, 1.0, 0.2117], ["Si", 0.6, 0.7, 0.2117], ["Si", 0.7, 0.4, 0.2117], ["Si", 0.8, 0.1, 0.2117], ["Si", 0.9, 0.8, 0.2117], ["Si", 1.0, 0.5, 0.2117], ["C", 0.15, 0.05, 0.1764], ["C", 0.45, 0.15, 0.1764], ["C", 0.35, 0.45, 0.1764], ["C", 0.65, 0.55, 0.1764], ["C", 0.55, 0.85, 0.1764], ["C", 0.85, 0.95, 0.1764], ["C", 0.75, 0.25, 0.1764], ["C", 0.05, 0.35, 0.1764], ["C", 0.95, 0.65, 0.1764], ["C", 0.25, 0.75, 0.1764], ["Si", 0.0, 0.0, 0.1411], ["Si", 0.3, 0.1, 0.1411], ["Si", 0.2, 0.4, 0.1411], ["Si", 0.5, 0.5, 0.1411], ["Si", 0.4, 0.8, 0.1411], ["Si", 0.7, 0.9, 0.1411], ["Si", 0.6, 0.2, 0.1411], ["Si", 0.9, 0.3, 0.1411], ["Si", 0.8, 0.6, 0.1411], ["Si", 0.1, 0.7, 0.1411], ["C", 0.25, 0.25, 0.1059], ["C", 0.35, 0.95, 0.1059], ["C", 0.45, 0.65, 0.1059], ["C", 0.55, 0.35, 0.1059], ["C", 0.65, 0.05, 0.1059], ["C", 0.75, 0.75, 0.1059], ["C", 0.85, 0.45, 0.1059], ["C", 0.95, 0.15, 0.1059], ["C", 0.05, 0.85, 0.1059], ["C", 0.15, 0.55, 0.1059], ["Si", 0.1001, 0.1984, 0.0699], ["Si", 0.1982, 0.901, 0.0707], ["Si", 0.299, 0.5981, 0.0711], ["Si", 0.3993, 0.2967, 0.0702], ["Si", 0.5, 0.0004, 0.0706], ["Si", 0.6004, 0.7, 0.071], ["Si", 0.7002, 0.3994, 0.0706], ["Si", 0.8002, 0.0971, 0.0703], ["Si", 0.8996, 0.7983, 0.0705], ["Si", 0.999, 0.4984, 0.0701], ["C", 0.1489, 0.0488, 0.0336], ["C", 0.4464, 0.1458, 0.033], ["C", 0.3477, 0.4457, 0.0351], ["C", 0.6481, 0.5506, 0.0355], ["C", 0.5502, 0.8513, 0.0358], ["C", 0.8478, 0.9439, 0.0349], ["C", 0.7498, 0.2485, 0.036], ["C", 0.0485, 0.3473, 0.0344], ["C", 0.9479, 0.6481, 0.0348], ["C", 0.2457, 0.7483, 0.0371], ["Si", 0.9963, 0.9953, 0.9996], ["Si", 0.295, 0.0942, 0.9957], ["Si", 0.1974, 0.3965, 0.9998], ["Si", 0.4952, 0.5014, 0.0023], ["Si", 0.3972, 0.7975, 0.0056], ["Si", 0.6974, 0.897, 0.9986], ["Si", 0.6027, 0.1919, 0.0019], ["Si", 0.8995, 0.2953, 0.9992], ["Si", 0.7986, 0.5991, 0.9997], ["Si", 0.0973, 0.7006, 0.0006], ["Si", 0.138, 0.2881, 0.7563], ["Si", 0.4027, 0.5242, 0.6528], ["Si", 0.797, 0.8986, 0.8605], ["N", 0.2486, 0.2476, 0.9686], ["O", 0.8196, 0.9828, 0.9037], ["Si", 0.4925, 0.7339, 0.5798], ["Si", 0.3678, 0.5911, 0.7971], ["N", 0.189, 0.2487, 0.8107], ["Si", 0.643, 0.6991, 0.6679], ["N", 0.9715, 0.4149, 0.8103], ["N", 0.591, 0.3904, 0.5316], ["O", 0.1228, 0.9051, 0.7829], ["N", 0.2847, 0.6489, 0.6727], ["O", 0.4564, 0.2066, 0.7999], ["Si", 0.865, 0.3188, 0.7743], ["O", 0.2806, 0.2417, 0.7323], ["N", 0.8367, 0.4455, 0.972], ["N", 0.5324, 0.8593, 0.4527], ["N", 0.7888, 0.7123, 0.6989], ["O", 0.9825, 0.6622, 0.4479], ["N", 0.3387, 0.9286, 0.9685], ["Si", 0.9735, 0.8456, 0.7862], ["O", 0.5507, 0.1077, 0.5139], ["N", 0.0505, 0.8217, 0.6914], ["O", 0.2556, 0.7127, 0.9089], ["O", 0.7325, 0.9605, 0.4815], ["O", 0.338, 0.9837, 0.8166], ["O", 0.8056, 0.5324, 0.4793], ["O", 0.7688, 0.186, 0.7883], ["O", 0.3274, 0.4418, 0.4459], ["O", 0.3658, 0.9187, 0.5138], ["Si", 0.883, 0.9687, 0.5103], ["Si", 0.2834, 0.895, 0.7752], ["N", 0.0684, 0.6833, 0.6078], ["Si", 0.0686, 0.5428, 0.7823], ["N", 0.7633, 0.4512, 0.7471], ["Si", 0.3666, 0.8322, 0.9228], ["Si", 0.1213, 0.7188, 0.6562], ["O", 0.0849, 0.9621, 0.5896], ["Si", 0.4906, 0.0125, 0.6124], ["O", 0.6433, 0.5389, 0.9175], ["Si", 0.5299, 0.9424, 0.5027], ["N", 0.7357, 0.2784, 0.4536], ["O", 0.1782, 0.0647, 0.4465], ["Si", 0.8889, 0.8694, 0.7003], ["N", 0.6661, 0.0021, 0.6015], ["Si", 0.7259, 0.8508, 0.5799], ["N", 0.6729, 0.9281, 0.822], ["N", 0.4736, 0.0738, 0.6642], ["N", 0.8747, 0.8441, 0.5511], ["Si", 0.3598, 0.7612, 0.7104], ["O", 0.9833, 0.2373, 0.7445], ["N", 0.26, 0.7477, 0.453], ["Si", 0.5117, 0.2428, 0.6625], ["Si", 0.7637, 0.1, 0.6357], ["Si", 0.7869, 0.1139, 0.9354], ["N", 0.5228, 0.8128, 0.9086], ["Si", 0.7266, 0.0241, 0.7758], ["O", 0.5996, 0.03, 0.7424], ["Si", 0.8052, 0.6299, 0.7482], ["O", 0.5663, 0.3547, 0.9753], ["N", 0.96, 0.6735, 0.7722], ["N", 0.1508, 0.5529, 0.9716], ["O", 0.4457, 0.6516, 0.9806], ["N", 0.4547, 0.4656, 0.7666], ["Si", 0.6195, 0.7543, 0.824], ["Si", 0.4406, 0.4939, 0.5466], ["Si", 0.3294, 0.1481, 0.8314], ["N", 0.3479, 0.3514, 0.5481], ["O", 0.3669, 0.4508, 0.9276], ["Si", 0.2864, 0.7712, 0.5082], ["O", 0.6827, 0.6839, 0.7811], ["Si", 0.2979, 0.2706, 0.5965], ["N", 0.331, 0.7245, 0.7646], ["O", 0.5357, 0.2916, 0.7174], ["N", 0.5216, 0.8049, 0.691], ["Si", 0.6483, 0.7068, 0.9203], ["O", 0.675, 0.2394, 0.6495], ["N", 0.56, 0.5419, 0.6815], ["O", 0.444, 0.5702, 0.6014], ["O", 0.0468, 0.8464, 0.9761], ["O", 0.9415, 0.8714, 0.8377], ["N", 0.6532, 0.7222, 0.6108], ["O", 0.5721, 0.5211, 0.4589], ["O", 0.4796, 0.666, 0.8318], ["Si", 0.4913, 0.2384, 0.5416], ["N", 0.8605, 0.9301, 0.7541], ["Si", 0.4922, 0.97, 0.7071], ["O", 0.598, 0.8359, 0.5418], ["Si", 0.5927, 0.4561, 0.7292], ["O", 0.8964, 0.1539, 0.6129], ["N", 0.1521, 0.4066, 0.8935], ["Si", 0.127, 0.3883, 0.8397], ["O", 0.7328, 0.7351, 0.8698], ["O", 0.1274, 0.4534, 0.7412], ["N", 0.4364, 0.1558, 0.5872], ["O", 0.4135, 0.8649, 0.6025], ["N", 0.1395, 0.2333, 0.596], ["Si", 0.0444, 0.8083, 0.5727], ["Si", 0.6817, 0.422, 0.4848], ["O", 0.0475, 0.3511, 0.4467], ["Si", 0.7064, 0.397, 0.9369], ["N", 0.3303, 0.9375, 0.7243], ["Si", 0.0274, 0.1191, 0.5822], ["N", 0.9334, 0.1387, 0.9696], ["N", 0.7393, 0.7438, 0.9676], ["O", 0.9681, 0.9361, 0.4666], ["N", 0.2076, 0.541, 0.8177], ["N", 0.3407, 0.1721, 0.8842], ["O", 0.4495, 0.1611, 0.443], ["N", 0.7357, 0.2553, 0.9117], ["N", 0.4056, 0.6602, 0.5331], ["N", 0.6589, 0.0518, 0.9714], ["Si", 0.2275, 0.5474, 0.9213], ["O", 0.1364, 0.7776, 0.529], ["Si", 0.4154, 0.2953, 0.7586], ["Si", 0.2857, 0.2965, 0.9152], ["O", 0.8071, 0.9888, 0.6732], ["O", 0.9453, 0.1055, 0.5326], ["N", 0.3828, 0.3513, 0.6442]]}, "definitions": "The barrier for holes is the channel's valence edge less the insulator's, and that for electrons is the insulator's conduction edge less the channel's. By our own rule, the glass's valence edge passes over one filled level for every 20 anions, which in oxides usually puts it 0.2 to 0.7 eV under the highest, and with nitrogen can put it further. Its conduction edge passes over up to as many empty levels that are spread over fewer than ten atoms.", "run_times": ["r²SCAN and HSE06 on the channel's crystal in our DFT code (8 atoms): 9 s on 16 vCPUs (AMD EPYC).", "melt, quench and vibrations of the glass with PET-MAD, 6 runs (125 atoms): 1,807 to 3,124 s each on 4 vCPUs (AMD EPYC).", "r²SCAN relaxation of the glass in our DFT code, 5 runs (125 atoms): 89 to 434 s each on 16 vCPUs (AMD EPYC).", "levels of the glass in our DFT code, once with HSE06 and twice with dielectric-dependent PBE0, 5 runs (125 atoms): 281 to 481 s each on 16 vCPUs (AMD EPYC, Intel Xeon).", "r²SCAN relaxation of the glass in our DFT code, with no result: 279 s on 16 vCPUs (AMD EPYC).", "melt and quench of the insulator on the channel with PET-MAD, 10 runs (250 atoms): 589 to 2,887 s each on 16 vCPUs (AMD EPYC, Intel Xeon).", "r²SCAN relaxation of the stack in our DFT code, 10 runs (250 atoms): 67 to 218 s each on 16 vCPUs (AMD EPYC, Intel Xeon)."]}